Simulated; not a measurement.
{"formula": "RhPdZnAl", "space_group": "P4mm", "property": "Bader charges", "method": {"name": "r²SCAN, with Bader's analysis of the density", "program": "our DFT code", "known_error": "In our tests on over 100 crystals, our DFT code's and VASP's mean charges of an element differed by 0.01 e in the median, and by about 0.3 e at most, in perchlorates, where our DFT code's match a calculation with all the electrons."}, "notes": ["A Bader charge is not an oxidation state: in a salt it's usually smaller, and in an alloy it also counts how the atoms share the space.", "Our own script averages the atoms' charges, and gives any maximum of the density on a bond between two like atoms of a non-metal or metalloid to those atoms.", "Electrons between the atoms, as in an electride, count as an atom's unless the density has a maximum there."], "structure": {"cell": {"a": 3.022, "c": 5.955}, "sites": [["Rh", "1a", 0, 0, 0], ["Pd", "1a", 0, 0, 0.4887], ["Zn", "1b", 0.5, 0.5, 0.7481], ["Al", "1b", 0.5, 0.5, 0.2322]], "relaxed_in": "r²SCAN", "starting_structure": "a calculated one from the Alexandria database"}, "values": {"mean_charges_e": {"Rh": -1.41, "Pd": -1.05, "Zn": 0.44, "Al": 2.03}, "mean_basin_volumes_Å3": {"Rh": 19.3, "Pd": 18.7, "Zn": 11.0, "Al": 5.4}}, "ground_state": {"method": "r²SCAN", "program": "our DFT code", "energy_above_hull_meV_per_atom": 54, "magnetic_order": "none"}, "run_times": {"this_property": ["Our DFT code, r²SCAN single point with Bader charges (4 atoms, 3,872 k-points): 27 s on 4 vCPUs (AMD EPYC)."]}}